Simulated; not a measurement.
{"film": "amorphous In–Ga oxide (In:Ga = 1:1)", "defect": "one added H", "method": "Plane-wave PAW DFT in VASP 6.6.1, with the potentials In_d, Ga_d_GW, Zn, O and H, at 450 eV, in a periodic amorphous cell of about 72 metal atoms, made self-consistent at the one k-point (¼, ¼, ¼). Each run begins with a rough one in PBEsol, which in a charged cell gives a BRMIX warning, as it starts from neutral atoms. Every run is a single point at a structure that r²SCAN relaxed in our DFT code, in a cell that a learned potential had quenched. A defect's structure is a minimum from a search about one site. It needn't be the lowest there, nor its charge the stable one. The cell has one defect for about 100 O, and a uniform background cancels any charge. Its O are matched to the perfect film's by the least movement, which also names any vacant site, and a distance from the defect is from the nearest of that site and its H. r²SCAN and LAK are meta-GGAs, and HSE06 is a screened hybrid. A quadrupole coupling, as NMR sees it, is C_Q = eQV_zz/h, where V_zz is the largest principal value in size of the electric field gradient at the nucleus, with the atoms at rest and no spin. η is that tensor's asymmetry, from 0 to 1, and near 1 the sign of C_Q means little. Q is 2.85783 for ²H, −25.58 for ¹⁷O, 772 for ¹¹⁵In, 107 for ⁷¹Ga and 122 for ⁶⁷Zn, in mb (Pyykkö, Mol. Phys. 116, 1328, 2018), the last good to 8%. The cores are frozen, so their polarisation is left out. The atoms described are any H, any hydroxyl's O, the nearest metal to any H on metal and, where electrons are trapped, the nearby metal or pair of metals whose spheres gain most s electrons in r²SCAN. Beside an H, those must also match the metals that hold the electrons in our DFT code. If that leaves no O or no metal, the most changed one is added, which is that within 4 Å whose 1s level the defect moves most, up or down. In, Ga and Zn count as bonded to O within 2.65, 2.35 and 2.5 Å, and to H within 2.45, 2.2 and 2.25, and H to O within 1.3.", "film's_making": "The film is modelled by 8 cubic, periodic and stoichiometric cells of 180 atoms, with no surface and no hydrogen of their own. A learned potential cooled each from a melt, at 10 K/ps from 1,900 to 700 K, at no pressure. r²SCAN relaxed the cells to zero pressure, though a cube keeps a shear stress of about 1 GPa, and aged them: it put a vacancy (neutral, and +2) or a proton at each O, or a hydride beside each metal atom, relaxed, undid that and relaxed again, and kept any form that was over 0.04 eV lower with no O–O or metal–metal bond. A wider search can still find lower ones. A sputtered or ALD film isn't made so, and its structure may differ.", "known_errors": "Against PySCF's r²SCAN with all electrons in 11 small molecules, the gradients at In, Ga and Zn were on average 10 to 12% too small with the usual potentials, and 2 to 4% with semicore ones, which free the next s and p shells. With either they were about 4% too small at O, and 3% too large at H. In four cells of amorphous InGaZnO₄, semicore potentials raised In's by 10%, Ga's by 9% and Zn's by 4%. No value here is corrected for that. In five defects' cells with the usual potentials, a cutoff of 600 eV or four k-points moved an element's in r²SCAN by under 1% on average. No larger cell was tried, and no second code has repeated a film.", "lab_check": "Against seven measured couplings of Zn, Ga and O in crystalline oxides and hydroxides, r²SCAN's median miss was 20%, which misses our bar of 15%, LAK's 20% and HSE06's 18%. r²SCAN's were 20 to 26% too small at three Ga, 43% at the one Zn, and up to 17% too large at three O. With semicore potentials, which we tried afterwards, its median miss was 18%. We found none at In or H, or in a film.", "series": "Quadrupole couplings: added H atoms in amorphous In–Ga oxide (In:Ga = 1:1)", "cell": {"name": "cell 7, site 116", "atoms_with_no_defect": "In36 Ga36 O108", "side_Å": 13.26, "film's_density_g/cm³": 6.02}, "charge": "−1", "hydrogen_is": "H on metal", "atoms_within_4_Å_of_the_defect_or_described_below,_by_their_numbers_in_this_cell,_xyz_in_Å": "H 180: 0.00 0.00 0.00; In 15: -1.02 0.03 -1.50; In 26: 1.28 -1.82 -0.18; In 31: -1.40 -0.72 1.89; O 84: -0.59 -2.13 -1.09; O 116: 1.40 2.04 0.25; O 137: -2.21 0.86 0.80; O 142: 2.28 -0.37 -1.34; O 156: 0.18 -2.03 1.76; O 162: -0.36 1.33 2.62; O 106: -0.72 2.20 -1.88; Ga 60: 1.42 1.61 2.08; Ga 68: 0.23 3.15 -0.64; Ga 41: 2.95 1.31 -0.80; O 176: -0.14 -0.46 -3.36; Ga 39: -1.72 2.35 1.76; O 125: 2.07 0.00 2.75; O 85: -3.05 0.05 -1.72; O 96: 2.95 -1.85 1.14; O 124: -2.68 -2.32 1.34; In 4: 1.80 0.25 -3.39; O 150: -0.98 3.69 0.75; Ga 48: 1.66 -2.06 2.93; O 168: 2.28 2.09 -2.49", "about_this_form": ["This form came from a search for H on metal, which usually isn't the lowest at this charge: in r²SCAN a hydroxyl beside a metal–metal bond is often lower."], "nuclei": [{"nucleus": "²H of atom 180", "is": "an H on metal", "neighbours_(and_how_many_O_each_metal_has)": "In at 1.81 Å (4 O), In at 2.23 Å (5 O); nearest O at 2.47 and 2.49 Å", "C_Q_MHz": {"r²SCAN": 0.041, "LAK": 0.042, "HSE06": 0.042}, "η": {"r²SCAN": 0.36, "LAK": 0.37, "HSE06": 0.36}}, {"nucleus": "¹⁷O of atom 137", "is": "the most changed O within 4 Å", "neighbours_(and_how_many_O_each_metal_has)": "Ga at 1.84 Å (4 O), In at 2.03 Å (6 O), In at 2.08 Å (5 O)", "from_the_defect_Å": 2.5, "in_the_perfect_film": "Ga at 1.89 Å (4 O), In at 2.12 Å (5 O), In at 2.12 Å (6 O), In at 2.49 Å (5 O)", "moved_from_there_Å": 0.32, "in_the_perfect_film_in_r²SCAN": {"C_Q_MHz": -2.26, "η": 0.59}, "C_Q_MHz": {"r²SCAN": 3.64, "LAK": 3.38, "HSE06": 3.86}, "η": {"r²SCAN": 0.57, "LAK": 0.67, "HSE06": 0.5}}, {"nucleus": "¹¹⁵In of atom 15", "is": "the nearest metal to an H on metal", "neighbours": "O at 2.04, 2.12, 2.22 and 2.24 Å; H at 1.81 Å; nearest metal In at 3.24 Å", "from_the_defect_Å": 1.81, "in_the_perfect_film": "O at 2.03, 2.10, 2.10, 2.13 and 2.49 Å; nearest metal In at 3.41 Å", "moved_from_there_Å": 0.14, "in_the_perfect_film_in_r²SCAN": {"C_Q_MHz": 256, "η": 0.5}, "C_Q_MHz": {"r²SCAN": -240, "LAK": -239, "HSE06": -251}, "η": {"r²SCAN": 0.41, "LAK": 0.39, "HSE06": 0.4}}], "other_atoms_within_4_Å": {"columns": "the atom (and its neighbours), its distance from the defect in Å, C_Q in MHz in the perfect film in r²SCAN, the same here in r²SCAN, LAK and HSE06, and η here in r²SCAN", "rows": ["In 26 (5 O and 1 H, was 5 O) 2.23 240 269 265 283 0.81", "In 31 (5 O) 2.46 -278 -251 -249 -266 0.36", "O 84 (In3) 2.47 5.75 4.72 4.34 4.98 0.41", "O 116 (Ga3) 2.49 4.64 6.14 5.86 6.31 0.36", "O 142 (In2Ga) 2.67 4.40 4.85 4.53 5.07 0.43", "O 156 (In2Ga) 2.69 4.77 -3.17 -2.93 -3.38 0.88", "O 162 (In2Ga2) 2.96 3.01 2.93 2.79 3.00 0.15", "O 106 (In2Ga) 2.98 6.15 5.86 5.44 6.11 0.22", "Ga 60 (4 O) 2.99 -10.4 -10.6 -10.7 -11.1 0.76", "Ga 68 (4 O) 3.22 16.0 13.8 14.0 14.3 0.93", "Ga 41 (5 O) 3.33 11.4 10.2 10.3 10.5 0.43", "O 176 (In2Ga) 3.40 4.94 5.25 4.88 5.47 0.59", "Ga 39 (4 O) 3.40 12.6 14.5 14.8 15.2 0.57", "O 125 (Ga3) 3.44 5.18 5.35 5.04 5.55 0.63", "O 85 (In2Ga) 3.51 4.25 4.59 4.26 4.79 0.66", "O 96 (In2Ga2, was In2Ga) 3.67 3.69 3.06 2.90 3.22 0.55", "O 124 (InGa2) 3.79 5.95 5.66 5.21 5.91 0.53", "In 4 (5 O) 3.85 130 96 93 101 0.96", "O 150 (InGa2) 3.89 5.61 5.90 5.53 6.12 0.41", "Ga 48 (6 O, was 5 O) 3.95 -28.0 -23.7 -24.1 -24.5 0.38", "O 168 (InGa2) 3.97 4.19 4.12 3.89 4.22 0.44"]}, "run_times": ["r²SCAN ground state, with core levels and field gradients, in VASP, 2 runs (180 to 181 atoms): 663 to 714 s each on 16 vCPUs (AMD EPYC).", "LAK ground state, with core levels and field gradients, in VASP (181 atoms): 916 s on 16 vCPUs (AMD EPYC).", "HSE06 ground state, with core levels and field gradients, in VASP (181 atoms): 2,102 s on 16 vCPUs (Intel Xeon)."]}